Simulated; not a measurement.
{"material": "amorphous Ge₅₁Ti₄₉ oxide", "nominal_atomic_percent": {"Ge": 17.0, "O": 66.67, "Ti": 16.33}, "how_its_cells_were_made": "The learned potential PET-MAD-S 1.6 cooled 6 melts of about 100 atoms (starting temperature 3100 to 3500 K) at 68 to 77 K/ps, with its pressure corrected to DFT's, to 45% of their starting temperature, and then to 300 K in a few ps. VASP, in r²SCAN+rVV10 without spin, then relaxed each glass's atoms and volume at 0 K. Springs kept the hot anions from pairing. So fast a quench leaves more disorder than a real glass has, and the composition may really crystallise or unmix.", "cells": 6, "density": {"method": "The volume that VASP's r²SCAN+rVV10 gave after the learned potential's quench.", "known_error": "It was 4% from the measured density (root mean square) in 45 oxide glasses and dense films.", "g_per_cm3": 3.84}, "thermal_conductivity": {"method": "Calculated by the harmonic theory of Allen and Feldman, in r²SCAN+rVV10 without spin, by our plane-wave PAW DFT code. That relaxed each cell's atoms again at its volume, to 0.003 eV/Å, and found its force constants by perturbation theory, at 500 eV and Γ. They were interpolated to 4×4×4 wavevectors, with the long-ranged forces of the Born charges. A mode's diffusivity sums its couplings to the others by the heat flux, and we gave that sum's delta function a Gaussian's standard deviation of 1.1 to 1.2 meV, which is four spacings of the lower half of the modes. The modes have Bose–Einstein statistics, and the structure is frozen at every temperature. Anharmonicity, the long free paths of sound waves, any electrons' heat and a film's interfaces are left out.", "known_error": "It usually reads low, and it failed its check on films. For about 55 bulk oxide glasses at room temperature, it gave a median 0.8 of the measured value, and 0.65 to 1.1 for eight in ten. About a quarter of those were measured as diffusivities, which we multiplied by our own heat capacities. For 19 oxide and nitride films the median was 0.8 too, but that range was 0.5 to 1.6, and it predicted the changes between one laboratory's films no better than assuming none. In–Zn and In–Ga–Zn oxides read 0.45 to 0.75, and no oxide of Hf or Zr could be checked. Other temperatures are nearly unchecked, and the cold values can be much lower still, as Si₃N₄'s was at 100 K.", "numerical_tests": "In tests on three to fourteen oxide cells each, other k-points, a higher cutoff or HSE06 moved the value at 300 K by under 2%. Twice the atoms moved Al₂O₃'s by 2%, and SiO₂'s by −1 ± 8%. VASP's force constants, with our own sum, agreed within 3% in two cells.", "cautions": ["Some of these results are doubtful; see the notes after them."], "at_300_k_w_per_m_k": 0.802, "its_standard_error_over_the_cells": 0.02, "by_cell_at_300_k_w_per_m_k": {"1": 0.741, "2": 0.752, "3": 0.816, "4": 0.825, "5": 0.82, "6": 0.856}, "thermal_diffusivity_at_300_k_mm2_per_s": 0.364, "by_temperature_w_per_m_k": {"100 K": 0.425, "150 K": 0.573, "200 K": 0.674, "250 K": 0.747, "300 K": 0.802, "400 K": 0.873, "500 K": 0.916, "600 K": 0.942}, "notes_on_the_results": {"cautions": ["In cell 4, some interpolated modes away from Γ are imaginary, and are left out."]}}, "minimum_thermal_conductivity": {"method": "Cahill and Pohl's formula, for comparison, with the speeds of sound from Voigt's averages of VASP's r²SCAN+rVV10 elastic constants. For those a learned potential proposed how the ions follow a strain.", "known_error": "For about 75 oxides and nitrides, the value at 300 K was a median 1.0 times the measured one, and 0.7 to 1.6 for eight in ten. Such cells' Young's moduli average about a fifth under the measured ones, so the speeds are probably a tenth low.", "longitudinal_and_transverse_speeds_km_per_s": [4.82, 2.72], "at_300_k_w_per_m_k": 0.92, "at_high_temperature_w_per_m_k": 1.0}, "thermodynamics": {"method": "Our harmonic sums over the same r²SCAN+rVV10 modes of our DFT code, at constant volume.", "known_error": "They weren't checked against measurements. They leave out anharmonicity, expansion, the glass transition and the configurational entropy.", "heat_capacity_j_per_g_k": {"100 K": 0.228, "150 K": 0.348, "200 K": 0.442, "250 K": 0.516, "300 K": 0.574, "400 K": 0.651, "500 K": 0.698, "600 K": 0.728}, "vibrational_entropy_at_300_k_j_per_k_and_mole_of_atoms": 18.1, "zero_point_energy_mev_per_atom": 77.6}, "vibrations": {"method": "Our sums over the same harmonic r²SCAN+rVV10 modes and Allen–Feldman diffusivities of our DFT code, with the cells pooled. A participation ratio is 1 where all atoms share a mode's energy equally.", "known_error": "They weren't checked against measurements. In four cells of various glasses, VASP's wavenumbers agreed within about 5 cm⁻¹ (root mean square). So small a cell describes the lowest band poorly, and overstates a localised mode's participation ratio.", "columns": ["per cent of the modes", "their mean diffusivity in mm²/s", "per cent of the conductivity at 300 K", "their mean participation ratio at Γ", "per cent of the infrared intensity at Γ, by the Born charges of every cell"], "by_wavenumber_per_cm": {"0 to 100": [7.6, 0.698, 20.3, 0.39, 0.4], "100 to 200": [16.4, 0.481, 29.1, 0.45, 2.0], "200 to 300": [18.0, 0.369, 22.9, 0.45, 8.4], "300 to 400": [12.6, 0.257, 10.1, 0.4, 10.2], "400 to 500": [9.9, 0.2, 5.3, 0.3, 12.3], "500 to 600": [10.8, 0.203, 5.0, 0.28, 18.0], "600 to 700": [6.7, 0.196, 2.4, 0.17, 14.0], "700 to 800": [6.4, 0.219, 2.0, 0.19, 18.5], "800 to 900": [6.6, 0.266, 2.0, 0.2, 11.8], "900 to 1000": [4.6, 0.205, 0.8, 0.12, 4.1], "1000 to 1100": [0.4, 0.064, 0.0, 0.03, 0.4]}}, "dielectric_response": {"method": "Perturbation theory in r²SCAN+rVV10 by our DFT code, on a shifted 2×2×2 mesh, with the ions' part from the harmonic modes at Γ. One soft mode can dominate that part in a cell, so these are medians over every cell.", "known_error": "These weren't themselves checked against measurements. In 356 oxide cells both constants were a median 2% above those of a method in VASP, whose static constant erred by about 25% against measured oxides. That one was 1.6 to 1.8 times too high for five of nine films with much La or Zr, and only 0.4 to 0.6 of the four highest measured constants, those of Nb₂O₅, SrTa₂O₆, LaLuO₃ and a bismuth borate.", "electronic_dielectric_constant": 3.79, "static_dielectric_constant": 12.0, "mean_born_charges_e": {"Ge": 3.8, "O": -2.09, "Ti": 4.56}}, "run_times": ["r²SCAN+rVV10 relaxation, perturbation theory with a field and Allen–Feldman sums in our DFT code, 6 runs (99 to 102 atoms): 570 to 643 s each on 16 vCPUs (AMD EPYC)."]}